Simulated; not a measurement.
{"fragment": "RuH(PF3)3", "formula": "RuP3HF9", "face": "CsCl-type RuSi(110)", "about": "Part of a network of reactions for the thermal atomic layer deposition of RuSi on itself. The slab was cut from the crystal at rev-vdW-DF2's lattice (a = 2.931 Å), and is 6.3 Å thick, with its lowest 50% of atoms held and Ru and Si outermost. In rev-vdW-DF2 it had the lowest surface energy of 8 endings of 5 low-index faces that aren't polar, each in its smallest cell, at chemical potentials midway between those of the film's equilibria with its two neighbouring solids. In rev-vdW-DF2's tests of this slab with Cl, CO and an adatom, a finer k-mesh than the energies' moved an energy of adsorption by up to 0.03 eV (1.5%), a wider cell (where the site was the same) by 0.02 eV (1.1%), and more held layers by 0.04 eV (2.2%), where the percentages are of those energies' mean size. The film is taken to be this form of the crystal, though it may grow in another, or be amorphous.", "method": "Plane-wave PAW DFT. rev-vdW-DF2 made the structures and vibrations, from starts that learned potentials proposed, and r²SCAN+rVV10, optB88-vdW and RPBE are single points on those structures. optB88-vdW is close kin to rev-vdW-DF2, so their agreement shows little, and RPBE has no dispersion, so it binds large fragments too weakly. A star marks what is adsorbed. Each fragment is alone in its cell on a clean face, where a film that grows is crowded and rough. Energies are electronic, with no zero-point energy unless they say so. The slab is Ru56Si56, with its lowest 56 atoms held, in a cell of 1.70 nm² by 25 Å, with a dipole correction. Its k-mesh is 2×2 shifted for structures and 3×3 for energies, which are extrapolated from a Gaussian smearing of 0.2 eV. Each energy had a search for lower electronic states. rev-vdW-DF2's also tested for a magnet, and the other methods have spin only where it found one. Free molecules and solids were relaxed in rev-vdW-DF2 too, in cells and meshes of their own, and each method has one cutoff for them and the slab. Atoms count as bonded within 1.22 times the sum of their covalent radii plus 0.1 Å, and hollows of different stacking aren't told apart. Wavenumbers are with the slab held still, so by the reduced mass the stretch of a bond to one of its atoms is too low, by up to about half where that atom is much the lighter.", "search": "The learned potential PET-MAD relaxed 112 starts, which were made by docking it at random sites. It then tried 96 changes to the lowest. Another learned potential relaxed 144 more starts. DFT relaxed 4 of the proposed structures.", "known_errors": ["Against 9 binding energies of H, O and small molecules on Ru, Rh and Ir, derived from measurements, the mean absolute error was 0.33 eV (29% of the mean size) in rev-vdW-DF2, 0.49 (43%) in r²SCAN+rVV10, 0.33 (29%) in optB88-vdW and 0.29 (25%) in RPBE. In rev-vdW-DF2, all of them were too strong. RPBE's error is mostly that of NH₃ and two alkanes, which it binds too weakly or not at all. In rev-vdW-DF2, 7 differences between them of over 0.2 eV (0.61 on average) were 25% off, and 100% had the right sign. So rev-vdW-DF2 missed our pass mark (0.2 eV and 25%, with differences under 50% off and 85% right in sign). Trends between faces are barely tested. No measured case had a halogen, a precursor or a large ligand, or was on Mo or a compound.", "In all 26 whole reactions that were checked against tabulated enthalpies (of metal halides, carbonyls and RuO₄), all four methods put the way from the gaseous precursor to the film too far uphill, by a mean 1.6 to 1.9 eV a molecule (47% to 57% of the mean size). Their spread doesn't show this error, and how it's shared among the steps is unknown.", "A random 75 early fragments were searched again, about three times as hard and from another seed. In rev-vdW-DF2 that found a state over 0.1 eV lower (3% of a mean formation energy) in 6 of them, by at most 0.8 eV. The larger ones among them had had about 50 to 65 starts on PET-MAD, where later ones have 112."], "first_starts_that_became_something_else_on_PET-MAD": {"RuH(PF2)(PF3)2* + F*": 32, "RuH(PF2)2(PF3)* + 2 F*": 10, "RuH(PF2)(PF)(PF3)* + 3 F*": 3, "RuH(PF)(PF3)2* + 2 F*": 3, "others": 8}, "formation_energy_eV": {"reaction": "Ru(solid) + 9 HF(g) + 3 PH3(g) → RuH(PF3)3* + 8.5 H2(g)", "rev-vdW-DF2": -7.85, "r²SCAN+rVV10": -8.99, "optB88-vdW": -8.32, "RPBE": -5.01, "range": "3.98 eV, 53% of their mean size (1.14 eV without RPBE)", "signs": "agree"}, "in_rev-vdW-DF2": {"bonded": "Ru to 2 Ru and 2 Si; H to 1 Ru", "bonds_to_the_slab_Å": {"Ru1–Si(s)": [2.52, 2.52], "Ru1–Ru(s)": [2.98, 3.06], "H14–Ru(s)": [1.77]}, "own_bonds_Å": {"Ru1–P3": 2.23, "F2–P3": 1.58, "P3–F4": 1.58, "P3–F5": 1.59, "Ru1–P7": 2.22, "F6–P7": 1.58, "P7–F8": 1.59, "P7–F9": 1.58, "Ru1–P11": 2.23, "F10–P11": 1.59, "P11–F12": 1.58, "P11–F13": 1.58, "Ru1–H14": 1.84}, "bader_charge_e": -0.41, "bader_charges_e": {"Ru1": -0.11, "F2": -0.8, "P3": 2.38, "F4": -0.79, "F5": -0.81, "F6": -0.81, "P7": 2.33, "F8": -0.79, "F9": -0.81, "F10": -0.81, "P11": 2.38, "F12": -0.8, "F13": -0.79}, "work_function_eV": {"clean": 5.13, "with_it": 5.29}, "d_band_centre_of_the_bonded_atoms_when_clean_eV": -1.32, "largest_move_of_a_slab_atom_Å": 0.06, "wavenumbers_cm-1": "24 35 37 40 41 62 63 67 78 87 94 124 180 192 193 202 210 210 275 280 307 327 341 353 353 367 387 478 484 500 634 779 779 786 806 807 816 824 832 860 1069 1310", "poses_and_their_eV_above_it_on_the_structures_mesh": [["Ru to 2 Ru and 2 Si; H to 1 Ru", 0.0], ["Ru to 2 Ru and 2 Si; H to 1 Si", 0.44]], "structure_Å": "Ru1 0.00 0.00 2.04; F2 -2.27 -1.97 3.47; P3 -1.80 -0.47 3.26; F4 -1.84 -0.04 4.78; F5 -3.21 0.13 2.85; F6 2.72 -1.77 2.96; P7 1.14 -1.63 3.01; F8 1.06 -1.52 4.60; F9 0.74 -3.16 2.95; F10 0.94 3.07 2.87; P11 1.06 1.54 3.27; F12 2.62 1.48 3.46; F13 0.67 1.70 4.79; H14 -1.03 1.46 1.62; Si(s) 1.27 0.80 0.01; Si(s) -1.17 -0.94 0.02; Ru(s) -1.18 1.67 -0.14; Ru(s) 1.24 -1.76 -0.14"}, "run_times": ["a search for a fragment's poses with the learned potential PET-MAD (126 atoms): 1,640 s on 16 vCPUs (Intel Xeon).", "relaxations with a learned potential, and not DFT (126 atoms): 39 s on one shared H100.", "rev-vdW-DF2 relaxation of a slab, 5 runs (112 to 126 atoms): 51 to 333 s each on 16 vCPUs (AMD EPYC).", "rev-vdW-DF2 single point on a slab, with a search for lower electronic states, 3 runs (112 to 126 atoms): 32 to 483 s each on 16 vCPUs (AMD EPYC).", "r²SCAN+rVV10 single point on a slab, with a search for lower electronic states, 2 runs (112 to 126 atoms): 232 to 241 s each on 16 vCPUs (AMD EPYC).", "optB88-vdW single point on a slab, with a search for lower electronic states, 2 runs (112 to 126 atoms): 64 to 307 s each on 16 vCPUs (AMD EPYC, Intel Xeon).", "RPBE single point on a slab, with a search for lower electronic states, 2 runs (112 to 126 atoms): 51 to 194 s each on 16 vCPUs (AMD EPYC, Intel Xeon).", "rev-vdW-DF2 force constants of an adsorbate by finite differences in the DFT code, 3 runs (126 atoms): 682 to 2,587 s each on 16 vCPUs (AMD EPYC, Intel Xeon)."]}